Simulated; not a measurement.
{"formula": "MgHg2CdSe4", "space_group": "I-42m", "property": "band gap under pressure", "method": {"name": "r²SCAN+rVV10, from cells of slightly less and more volume with the shape and atoms relaxed, at 0 K", "program": "dft", "known_error": "In our tests of r²SCAN on nine mostly stiff crystals without moments, the gap's dE/d ln V was on average 1.0 eV from the measured one and its dE/dP 7 meV per GPa, though a soft crystal's error per GPa can be many times that."}, "notes": ["The slopes leave out spin–orbit coupling, which can change them.", "The remaining notes are on the crystal's structure and ground state.", "Without spin–orbit coupling, a narrow gap in r²SCAN+rVV10 of a compound of Sb, Te, Hg or Tl can be too wide as well as too narrow."], "values": {"gap_slope_with_pressure_meV_per_GPa": 42.7, "gap_slope_with_log_volume_eV": -2.25, "least_direct_gap_slope_with_log_volume_eV": -2.25, "hydrostatic_bulk_modulus_GPa": 52.6}, "structure": {"cell": {"a": 6.097, "c": 12.075}, "sites": [["Mg", "2a", 0, 0, 0], ["Hg", "4d", 0, 0.5, 0.25], ["Cd", "2b", 0, 0, 0.5], ["Se", "8i", 0.2445, 0.2445, 0.1208]], "relaxed_in": "r²SCAN+rVV10", "starting_structure": "a calculated one from the Alexandria database"}, "ground_state": {"method": "r²SCAN+rVV10", "program": "dft", "energy_above_hull_meV_per_atom": 28, "band_gap_eV": 0.64, "band_gap_with_spin_orbit_eV": 0.55, "magnetic_order": "none"}, "notes_on_the_results": {"notes": ["With 2% less and more volume (steps of 0.02 in ln V), and the shape and atoms relaxed, the pressure changes by +1.10 and −1.00 GPa, which is a bulk modulus of 52.6 GPa. Each 1% of volume changes a by 0.31% and c by 0.37%.", "The r²SCAN+rVV10 gap changes by +45 meV when squeezed and by −45 meV when stretched, so dE/d ln V is −2.25 eV and dE/dP is 42.7 meV per GPa.", "The gap stays direct, so the least direct gap has nearly the same slope."]}, "run_times": {"this_property": ["r²SCAN+rVV10 relaxation in a fixed cell, 5 runs (8 atoms, 200 k-points): from 7 s (1 step) to 12 s (3 steps) on 16 vCPUs (AMD EPYC), summing to 50 s.", "r²SCAN+rVV10 single point with band energies, 3 runs (8 atoms, 5×5×5 k-mesh): from 15 s to 21 s (both of those: bands at 31 k-points) on 4 vCPUs (AMD EPYC), summing to 57 s.", "Together these used 17 vCPU-minutes."]}}